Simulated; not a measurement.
{"formula": "Cd3MnCl8", "space_group": "R-3m", "property": "altermagnetism and spin splitting", "method": {"name": "r²SCAN+U+rVV10 (U = 1.7 eV on Mn)", "program": "dft", "known_error": "Its classing of a given order agreed with a second analysis for all 137 antiferromagnets in our tests, so it is as sure as the calculated order and structure."}, "notes": ["These values belong to the calculated collinear order, which may well not be the real one, and another order would have others.", "The remaining notes are on the crystal's structure and ground state.", "In our tests on five chlorides and bromides, the gap in r²SCAN with a U was up to 1.5 eV too narrow.", "r²SCAN+U+rVV10 can choose the wrong magnetic order, or give one to a crystal that really has none."], "values": {"is_altermagnet": false, "largest_spin_moment_within_a_sphere_μB": 4.52}, "structure": {"cell": {"a": 7.6, "c": 17.451}, "sites": [["Cd", "9d", 0.5, 0, 0.5], ["Mn", "3b", 0, 0, 0.5], ["Cl", "6c", 0, 0, 0.249], ["Cl", "18h", 0.162, 0.838, 0.5813]], "relaxed_in": "r²SCAN+U+rVV10 (U = 1.7 eV on Mn)", "starting_structure": "a calculated one from the Alexandria database"}, "ground_state": {"method": "r²SCAN+U+rVV10", "program": "dft", "energy_above_hull_meV_per_atom": 3, "magnetic_order": "antiferromagnetic"}, "notes_on_the_results": {"notes": ["In the calculated order, spins are opposed in 2/3 of the Mn–Mn pairs at 7.29 Å and in 2/3 at 7.60 Å. The real crystal's pattern can be another.", "It isn't an altermagnet, since a translation takes one spin's atoms to the other's, which makes the two spins' bands the same at every k-point. None of the orders that were searched is one.", "The remaining notes are on the crystal's structure and ground state.", "The crystal's relaxation began in space group C2/m with 12 atoms in the primitive cell, and ended within 0.03 Å of the higher symmetry of space group R-3m.", "The spins lie 7.3 Å or more apart and hardly couple, so they would be paramagnetic at all but the lowest temperatures."]}}